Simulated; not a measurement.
{"formula": "AgMn(IO3)3", "space_group": "P-1", "property": "magnetic ground state among collinear orders", "method": {"name": "r²SCAN+rVV10", "program": "dft", "known_error": "On insulators without a U in our tests, it told rightly whether a magnet has a net moment or is an antiferromagnet in 124 of 135, missed measured ordered moments by 0.4 μB on average, and gave an order to 9 of 22 that really have none. Its competing phases and elements may have used any of our builds. Put on one zero, their energies agreed within 0.13 meV per atom in nine of ten, but about one magnetic run in fifty ended in another state."}, "notes": ["The moments are spins alone, and a site's is that within a sphere whose radius is about 0.4 of its atom's shortest bond.", "A label such as Mn1 counts that element's sites, in the structure's order.", "The values with spin–orbit coupling rest on a further run, with no atom moved and the spins started along c. All the others leave it out.", "Without a U, the gap in r²SCAN+rVV10 of a compound with moments on an open d shell can be several times too narrow."], "caution": "Some of these results are doubtful; see the notes after them.", "values": {"magnetic_order": "antiferromagnetic", "kind_of_order_is_decided_in_this_method": true, "net_moment_μB_per_formula_unit": 0.0, "site_moments_μB": {"Mn1": [4.09, -4.09], "Mn2": [4.08, -4.08]}, "with_spin_orbit": {"sizes_of_spin_moments_μB": {"Mn": 4.08}}, "without_it_on_the_same_k_points": {"sizes_of_spin_moments_μB": {"Mn": 4.08}}, "list_of_orders": [{"order": "the ground state's order (spins opposed in none of the Mn1–Mn2 pairs at 3.42 Å, all of the Mn2–Mn2 pairs at 4.76 Å and none of the Mn1–Mn2 pairs at 8.35 Å)", "energy_meV_per_magnetic_atom": -11.6}, {"order": "spins opposed in none of the Mn1–Mn2 pairs at 3.42 Å, all of the Mn2–Mn2 pairs at 4.76 Å and all of the Mn1–Mn2 pairs at 8.35 Å", "energy_meV_per_magnetic_atom": -11.6}, {"order": "spins opposed in all of the Mn1–Mn2 pairs at 3.42 Å, none of the Mn2–Mn2 pairs at 4.76 Å and none of the Mn1–Mn2 pairs at 8.35 Å", "energy_meV_per_magnetic_atom": -9.2}, {"order": "parallel spins", "energy_meV_per_magnetic_atom": 0}]}, "structure": {"cell": {"a": 7.904, "b": 10.073, "c": 10.985, "alpha": 78.52, "beta": 89.87, "gamma": 76.96}, "sites": [["Ag", "2i", 0.1194, 0.1004, 0.3394], ["Ag", "2i", 0.3579, 0.9049, 0.1583], ["Mn", "2i", 0.11, 0.1174, 0.8175], ["Mn", "2i", 0.3888, 0.8834, 0.6822], ["I", "2i", 0.0131, 0.4969, 0.7706], ["I", "2i", 0.1646, 0.7478, 0.939], ["I", "2i", 0.2012, 0.7473, 0.4357], ["I", "2i", 0.295, 0.251, 0.5404], ["I", "2i", 0.3432, 0.2483, 0.0438], ["I", "2i", 0.4926, 0.497, 0.2697], ["O", "2i", 0.0421, 0.2579, 0.137], ["O", "2i", 0.0573, 0.3341, 0.7134], ["O", "2i", 0.0835, 0.2612, 0.4646], ["O", "2i", 0.09, 0.8477, 0.0572], ["O", "2i", 0.0903, 0.8908, 0.3094], ["O", "2i", 0.138, 0.5422, 0.1111], ["O", "2i", 0.1945, 0.899, 0.8215], ["O", "2i", 0.2151, 0.4618, 0.863], ["O", "2i", 0.2156, 0.8595, 0.5441], ["O", "2i", 0.2848, 0.1329, 0.9519], ["O", "2i", 0.2975, 0.102, 0.6701], ["O", "2i", 0.3092, 0.4635, 0.3625], ["O", "2i", 0.334, 0.544, 0.6122], ["O", "2i", 0.4105, 0.147, 0.4368], ["O", "2i", 0.4137, 0.739, 0.3622], ["O", "2i", 0.4195, 0.1089, 0.1813], ["O", "2i", 0.4554, 0.6659, 0.787], ["O", "2i", 0.4513, 0.7444, 0.034]], "relaxed_in": "r²SCAN+rVV10", "starting_structure": "a measured one from the Crystallography Open Database"}, "ground_state": {"method": "r²SCAN+rVV10", "program": "dft", "energy_above_hull_meV_per_atom": 58}, "notes_on_the_results": {"notes": ["By their coarse meshes of k-points, the list's energies can be several meV off.", "Spins are parallel out to 3.41 Å, and opposed in all of the Mn2–Mn2 pairs at 4.77 Å and in all of the Mn1–Mn1 pairs at 4.77 Å. The spins form alternating (110) layers, 3.4 Å apart.", "This is the lowest state found from 34 collinear starts. The list's distances and energies, per Mn, are from rougher runs with fewer k-points, on the structure relaxed from parallel spins. With the two compared states relaxed and with the full k-points, this state lies 12.1 meV per Mn below parallel spins. The list leaves out further states, from −9.2 up."]}}